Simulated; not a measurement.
{"formula": "Rb2KAlH6", "space_group": "Fm-3m", "property": "band gap", "method": {"name": "HSE06, without phonons or spin–orbit coupling, but for the values that name the coupling", "program": "dft", "known_error": "In our tests on 150 semiconductors to which it gave 1 to 4 eV, HSE06 missed the measured gap by 0.3 eV on average, and was up to about 1 eV too narrow in ionic ones."}, "values": {"band_gap_eV": 3.98, "gap_type": "indirect", "valence_top_at": "W", "conduction_bottom_at": "Γ", "least_direct_gap_eV": 4.37, "least_direct_gap_at": "Γ", "band_gap_with_spin_orbit_eV": 3.98}, "structure": {"cell": {"a": 8.617}, "sites": [["Rb", "8c", 0.25, 0.25, 0.25], ["K", "4a", 0, 0, 0], ["Al", "4b", 0.5, 0.5, 0.5], ["H", "24e", 0.2949, 0, 0]], "relaxed_in": "r²SCAN", "starting_structure": "a calculated one from the Alexandria database"}, "ground_state": {"method": "r²SCAN", "program": "dft", "energy_above_hull_meV_per_atom": 0, "band_gap_eV": 3.5, "magnetic_order": "none"}, "notes_on_the_results": {"notes": ["Spin–orbit coupling doesn't change the gap in r²SCAN on this structure, and so is taken not to change HSE06's."]}, "run_times": {"this_property": ["HSE06 single point with band energies (10 atoms, 3×3×3 k-mesh, bands at 3 k-points): 6 s on 16 vCPUs (AMD EPYC).", "r²SCAN+SOC single point with band energies (10 atoms, 4×4×4 k-mesh, with a search for the band edges over many further k-points): 6 s on 16 vCPUs (AMD EPYC).", "Together these used 3.2 vCPU-minutes.", "Of these, the runs added for a study of the band edges with spin–orbit coupling (methods run: r²SCAN+SOC) used 96 vCPU-seconds.", "A calculation may also rest on runs that weren't added for it."]}}